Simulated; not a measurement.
{"formula": "TaNi6In", "space_group": "P4/mmm", "property": "electric field gradients and quadrupole couplings", "method": {"name": "r²SCAN", "program": "our DFT code", "known_error": "In our tests on 74 crystals, 83 quadrupole couplings of various elements lay typically 10% from the measured ones, and within 25% four times in five, though small ones can be far off."}, "notes": ["The gradients are for atoms at rest. Vzz is the tensor's principal value of largest size. A coupling is the size of eQVzz/h, for the isotope's tabulated quadrupole moment Q (Stone, IAEA, INDC(NDS)-0833, 2021). A site's number counts its element's sites in the structure's order.", "Spin–orbit coupling is left out, which can move the gradients at and beside Ta and In. In our tests it moved some heavy elements' by next to nothing, and Bi's in Bi₂Se₃ by over half."], "caution": "Some of these results are doubtful; see the notes after them.", "structure": {"cell": {"a": 3.661, "c": 7.322}, "sites": [["Ta", "1a", 0, 0, 0], ["Ni", "1c", 0.5, 0.5, 0], ["Ni", "1d", 0.5, 0.5, 0.5], ["Ni", "4i", 0, 0.5, 0.2402], ["In", "1b", 0, 0, 0.5]], "relaxed_in": "r²SCAN", "starting_structure": "a calculated one, made by putting other elements into a structure from the Materials Project or the Crystallography Open Database and relaxing it with the learned potential PET-OMat"}, "values": {"sites": {"Ta": {"Vzz_1e21_V_per_m2": 3.16, "asymmetry": 0.0, "isotope": "181Ta", "quadrupole_coupling_size_MHz": 243, "highest_NQR_line_MHz": 52.0}, "Ni1": {"Vzz_1e21_V_per_m2": -4.27, "asymmetry": 0.0, "isotope": "61Ni", "quadrupole_coupling_size_MHz": 16.7, "highest_NQR_line_MHz": 8.37}, "Ni2": {"Vzz_1e21_V_per_m2": -2.13, "asymmetry": 0.0, "isotope": "61Ni", "quadrupole_coupling_size_MHz": 8.33, "highest_NQR_line_MHz": 4.17}, "Ni3": {"Vzz_1e21_V_per_m2": -3.63, "asymmetry": 0.31, "isotope": "61Ni", "quadrupole_coupling_size_MHz": 14.2, "highest_NQR_line_MHz": 7.23}, "In": {"Vzz_1e21_V_per_m2": 1.27, "asymmetry": 0.0, "Vzz_axis": "along c", "isotope": "115In", "quadrupole_coupling_size_MHz": 23.7, "highest_NQR_line_MHz": 3.96}}}, "ground_state": {"method": "r²SCAN", "program": "our DFT code", "energy_above_hull_meV_per_atom": 0, "magnetic_order": "none"}, "notes_on_the_results": {"notes": ["By Löwdin's projections, In's p orbital along the axis of Vzz holds 0.91 electrons, and the two across it 0.86 each on average. These counts move charge from anions to cations, so they compare only between sites with like neighbours, and to about 0.03 electron. In our tests an imbalance of under 0.2 electron followed the gradient poorly.", "The gradient at Ni1, Ni2 and Ni3 is less sure than the known error says. In our repeats of gradients over 0.3 × 10²¹ V/m² that passed our other checks, our DFT code's and VASP's sizes differed by over a quarter at 17 of 48 sites of Ni and 12 of 44 of Ir, against 4% of all others.", "At Ta, Ni1, Ni2 and Ni3, a coarser mesh of k-points may change the gradient by up to a quarter, or by 0.04 × 10²¹ V/m² where it is small."]}, "run_times": {"this_property": ["Our DFT code, r²SCAN single point with electric field gradients (8 atoms, 3,872 k-points): 20 s on 16 vCPUs (AMD EPYC).", "Our DFT code, r²SCAN single point with electric field gradients (8 atoms, 1,728 k-points): 64 s on 4 vCPUs (AMD EPYC).", "Our DFT code, r²SCAN single point (8 atoms, 968 k-points): 30 s on 4 vCPUs (AMD EPYC).", "Together these used 12 vCPU-minutes."]}}